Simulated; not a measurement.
{"formula": "Ba2ZnCl6", "space_group": "P2_1/c", "property": "effective masses", "method": {"name": "r²SCAN+rVV10 without spin–orbit coupling or phonons, as the bare bands' conductivity masses, averaged over each edge's carriers at 300 K", "program": "The DFT code and BoltzTraP2 26.3.1", "known_error": "We have no test on bands as narrow as its holes', whose masses depend strongly on the functional, and whose real carriers often hop as small polarons, while in our tests the electrons' masses of 12 semiconductors were 8% off HSE06's."}, "notes": ["A carrier's mass is the harmonic mean over directions.", "The distance to the next band is the least at one k-point, among the states within 0.1 eV of the edge.", "The remaining notes are on the crystal's structure and ground state.", "The gap of a halide in r²SCAN+rVV10 is typically 25 to 35% too narrow, by our tests."], "structure": {"cell": {"a": 6.558, "b": 7.78, "c": 11.414, "beta": 123.45}, "sites": [["Ba", "4e", 0.2849, 0.0992, 0.742], ["Zn", "2a", 0, 0, 0], ["Cl", "4e", 0.1663, 0.0147, 0.2466], ["Cl", "4e", 0.2115, 0.71, 0.044], ["Cl", "4e", 0.3546, 0.1656, 0.0402]], "relaxed_in": "r²SCAN+rVV10", "starting_structure": "a calculated one from the Alexandria database"}, "values": {"electron_mass_mₑ": 0.77, "electron_masses_by_direction_mₑ": {"along b": 0.65, "at 10° from c": 0.78, "at 10° from the normal to the bc plane": 0.93}, "electron_density_of_states_mass_mₑ": 0.72, "effective_density_of_conduction_states_at_300_K_per_cm3": 1.5e+19, "conduction_bottom_at": "Γ", "distance_to_the_next_conduction_band_eV": 0.46, "hole_mass_mₑ": 5.4, "hole_masses_by_direction_mₑ": {"at 15° from the normal to the ab plane": 2.9, "along b": 8.1, "at 15° from a": 10}, "hole_density_of_states_mass_mₑ": 6.1, "effective_density_of_valence_states_at_300_K_per_cm3": 3.8e+20, "valence_top_at": "Γ", "distance_to_the_next_valence_band_eV": 0.0}, "ground_state": {"method": "r²SCAN+rVV10", "program": "dft", "energy_above_hull_meV_per_atom": 14, "magnetic_order": "none"}, "run_times": {"this_property": ["r²SCAN+rVV10 single point with band energies, 5 runs (18 atoms, 24 k-points): from 12 s (bands at 191 k-points) to 76 s (bands at 264 k-points) on 16 vCPUs, summing to 3.1 min.", "BoltzTraP2, band interpolation and Boltzmann transport (18 atoms, 9 bands, 471 irreducible k-points): 7 s on 4 vCPUs (AMD EPYC).", "Together these used 51 vCPU-minutes."]}}